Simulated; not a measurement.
{"formula": "Au", "space_group": "Fm-3m", "property": "sound speeds, the Debye temperature, and rough estimates of the thermal conductivity", "method": {"name": "Christoffel's equation for sound, starting from the crystal as relaxed in rVV10", "program": "VASP 6.6.1", "run_in": "rVV10", "by_quantity": ["Debye temperature, longitudinal speed of sound, transverse speed of sound: rVV10, from the elastic constants"], "in_general": "The elastic constants, from strained cells in the ground state's own method, give the speeds and the Debye temperature. Cahill's model gives the conductivity of a glass, and Slack's formula a rough one for the crystal, with no scattering calculated and the anharmonicity guessed from Poisson's ratio. In our test on 51 measured crystals, with r²SCAN's elastic constants, Slack's was typically off by a factor of 2.6, either way. The ground state's own program gives the stresses. Our own scripts fit the elastic constants to them, and apply the published formulas."}, "structure": {"cell": {"a": 4.202}, "sites": [["Au", "4a", 0, 0, 0]], "relaxed_in": "rVV10", "starting_structure": "a measured one from the Crystallography Open Database"}, "values": {"longitudinal_sound_speed_of_a_polycrystal_in_km/s": 2.96, "shear_sound_speed_of_a_polycrystal_in_km/s": 0.97, "Debye_mean_of_the_sound_speeds_in_km/s": 1.1, "highest_sound_speed_in_any_direction_in_km/s": 3.06, "lowest_sound_speed_in_any_direction_in_km/s": 0.74, "acoustic_impedance_of_a_polycrystal_in_MRayl": 52.2, "Debye_temperature_from_the_elastic_constants_in_K": 124, "least_lattice_thermal_conductivity_at_300_K_by_Cahill's_model_in_W/(m_K)": 0.38, "lattice_thermal_conductivity_at_300_K_by_Slack's_formula_in_W/(m_K)": null}, "notes_on_the_results": {"notes": ["Sound, from the elastic constants by VASP's rVV10: in a polycrystal 2.96 km/s lengthwise and 0.97 in shear, from a bulk modulus of 133 GPa, a shear modulus of 16.7 GPa and a density of 17.63 g/cm³. Its acoustic impedance is 52.2 MRayl.", "The three waves' speeds in km/s are 2.87, 1.17 and 1.17 along a. Over all directions they range from 0.74 to 3.06.", "Debye temperature: 124 K, from a mean speed of 1.10 km/s, which is over the single crystal's directions and weights the slowest waves most.", "Cahill's model gives 0.38 W/(m K) at 300 K for the conductivity that its lattice would have as a glass, which is roughly the least that it could have.", "In rVV10 it is a metal, whose electrons carry and scatter heat, so Slack's estimate is left out."]}, "run_times": {"this_calculation": ["The learned potential PET-OMat, finite-difference Hessian to precondition DFT's relaxation, 2 runs (1 atom): 1 s each on 4 vCPUs.", "VASP, rVV10 relaxation in a fixed cell for the elastic constants, 2 runs (1 atom, 27×27×27 k-mesh, 1 step): 88 s to 1.8 min each on 16 vCPUs.", "Together these used 52 vCPU-minutes."]}}